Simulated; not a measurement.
{"formula": "SrCuSF", "space_group": "P4/nmm", "property": "spin–orbit splittings at the band edges", "method": {"name": "r²SCAN with spin–orbit coupling", "program": "dft", "known_error": "In our tests on 11 semiconductors with no atom heavier than tellurium, r²SCAN's split-off energies were typically 5% under the measured ones (in Carrier and Wei, arXiv:cond-mat/0403409), while its gaps are usually too narrow, and its spin splittings have had only one test against measurement (Sakano et al., arXiv:1205.3005)."}, "notes": ["The bands, and so the gap, were made self-consistent with spin–orbit coupling, with no atom moved.", "The crystal has an inversion, which with time reversal keeps every level twofold, so no band's spins are split.", "The remaining notes are on the crystal's structure and ground state.", "r²SCAN puts Cu's and Ag's filled d levels too high, so such a compound's gap is typically 0.6 to 1.1 eV too narrow, and can close."], "structure": {"origin_choice": 2, "cell": {"a": 3.935, "c": 8.663}, "sites": [["Sr", "2c", 0.25, 0.25, 0.3308], ["Cu", "2a", 0.75, 0.25, 0], ["S", "2c", 0.25, 0.25, 0.8396], ["F", "2b", 0.75, 0.25, 0.5]], "relaxed_in": "r²SCAN", "starting_structure": "a calculated one from the Materials Project"}, "values": {"r²SCAN_gap_without_the_coupling_eV": 2.04, "r²SCAN_gap_with_the_coupling_eV": 2.02, "valence_top_at": "Γ", "conduction_bottom_at": "Γ", "valence_spin_splitting_meV": 0, "valence_spin_splitting_coefficient_α_eV_Å": 0, "conduction_spin_splitting_meV": 0, "conduction_spin_splitting_coefficient_α_eV_Å": 0}, "measured": ["Measured: band gap 3.1 eV."], "ground_state": {"method": "r²SCAN", "program": "dft", "energy_above_hull_meV_per_atom": 0, "magnetic_order": "none"}, "notes_on_the_results": {"notes": ["Without the coupling, neither edge is a threefold level that lies clear of the other bands, so no split-off energy is given."]}, "run_times": {"this_property": ["r²SCAN+SOC single point with band energies (8 atoms, 64 k-points, with a search for the band edges): 33 s on 16 vCPUs (AMD EPYC)."]}}